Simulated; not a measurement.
{"formula": "ZrRhGa", "space_group": "P-62m", "property": "surface energy and work function", "of": {"face": "(1 1 -2 0)", "terminations": ["2 Ga, with 3 Rh at 0.96 Å beneath it as cut", "Ga, with 2 Zr at 0.48 Å beneath it as cut"]}, "method": {"name": "r²SCAN on a slab", "program": "dft", "known_error": "In our r²SCAN tests, work functions were 0.2 eV too low on average and up to 0.7 (37 faces of 16 crystals), and five elements' mean surface energies within 21% of measurement; compounds' are untested."}, "notes": ["The surface stress is rough: in our test on one face of a metal, it went from 0.8 to 1.9 N/m with the mesh and the thickness.", "The cut breaks 23.5 Zr–Ga (2.94 to 3.05 Å), 11.8 Zr–Rh (2.78 to 2.86 Å) and 9.4 Rh–Ga (2.66 Å) bonds per nm², for the two new faces together.", "The slab's two sides differ, so its energy and stress are their means, and any pair of numbers is in the order of the terminations.", "The slab is bare and stoichiometric. A learned potential (PET-OMat) chose its cut and starting positions, from which r²SCAN relaxed it, with its middle held. A reconstruction may have been missed, and no other thickness was tried."], "structure": {"cell": {"a": 7.169, "c": 3.423}, "sites": [["Zr", "3f", 0.3995, 0, 0], ["Rh", "1a", 0, 0, 0], ["Rh", "2d", "1/3", "2/3", 0.5], ["Ga", "3g", 0.7331, 0, 0.5]], "relaxed_in": "r²SCAN", "starting_structure": "a calculated one from the Materials Project", "slab": {"atoms": 27, "thickness_A": 10.8, "surface_cell": {"a": 3.42, "b": 12.42, "gamma": 90.0}}}, "values": {"mean_surface_energy_J_per_m2": 1.9, "work_function_eV": [4.28, 3.85], "mean_tensile_surface_stress_averaged_over_directions_N_per_m": 1.6, "outer_atoms_move_out_from_slab_middle_A": [{"Ga": -0.13}, {"Ga": -0.02}]}, "ground_state": {"method": "r²SCAN", "program": "dft", "energy_above_hull_meV_per_atom": 0, "magnetic_order": "none"}, "notes_on_the_results": {"notes": ["Another cut of this face gives 1.92 J/m², as the mean of its two sides."]}, "run_times": {"this_property": ["The learned potential PET-OMat, first guess at the structure, which DFT may not use (9 atoms): 9 s on 4 vCPUs (Intel Xeon).", "The learned potential PET-OMat, screening and relaxations of candidate slabs, 3 runs (at most 112 atoms): from 58 s (1 face) to 3.2 min (10 faces) on 16 vCPUs, summing to 5.5 min.", "r²SCAN relaxation in a fixed cell, 5 runs (cell with vacuum): from 45 s (27 atoms, 33 k-points, 6 steps) to 2.6 min (54 atoms, 33 k-points, 5 steps) on 16 vCPUs (AMD EPYC), summing to 8.7 min.", "r²SCAN single point, 7 runs: from 36 s (27 atoms, 80 k-points, cell with vacuum) to 3.7 min (54 atoms, 64 k-points, cell with vacuum) on 16 vCPUs (AMD EPYC), summing to 10 min.", "r²SCAN single point, 3 runs (9 atoms): from 83 s (1,323 k-points) to 2.0 min (1,520 k-points) on 4 vCPUs (AMD EPYC), summing to 5.2 min.", "Together these used 6.8 vCPU-hours.", "These runs were for 5 cuts of its faces together."]}}